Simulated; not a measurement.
{"series": "The ions of Ni(NH2)X, in the gas", "what_changes": "the ligand X", "about": "These values are gathered from the members' own records, and the series may have further members that aren't given here. A pair of members is compared in the methods that have both. The methods disagree on it if two put it in opposite orders, each by more than any stated margin, and it's otherwise too close to tell if one is within that margin. Signs are counted likewise. A percentage is null where the mean size is within the margin. Agreement between methods doesn't show that they're right.", "quantities": [{"quantity": "the vertical ionisation energy, in eV", "methods_and_checks": ["Single points in PySCF, in a triple-zeta basis with diffuse functions (quadruple zeta for CCSD(T)), on ωB97X-D3(BJ) structures, with a shared spin–orbit shift and, unless the value is vertical, zero-point energy. A member may never have been made. The check that follows covers only the members that are marked as within it. On 24 measured vertical ionisation energies of transition metals' compounds (d⁰ and d¹⁰ halides and oxides, metallocenes and two carbonyls), ωB97M-V is off by a mean of 0.22 eV (2.3%), which passes the limit of 5% that was set beforehand, as do its trends."], "members": [{"member": "NiCl(NH2) (X = Cl)", "note": "In ωB97M-V, NiCl(NH2)⁺ at the neutral's structure is a mixture of spins (⟨S²⟩ is 1.56, against 0.75 for a pure doublet), and no energy is corrected for that.", "ωB97M-V": 9.74, "PBE0-D3(BJ)": 9.62, "r²SCAN-D4": 9.5, "B2GP-PLYP-D3(BJ)": 9.75, "CCSD(T)": 9.77}, {"member": "NiBr(NH2) (X = Br)", "note": "In ωB97M-V, NiBr(NH2)⁺ at the neutral's structure is a mixture of spins (⟨S²⟩ is 1.56, against 0.75 for a pure doublet), and no energy is corrected for that. The run of NiBr(NH2)⁺ at the neutral's structure with spin–orbit coupling didn't converge in its own spin, so its values lack that shift.", "ωB97M-V": 9.64, "PBE0-D3(BJ)": 9.48, "r²SCAN-D4": 9.33, "B2GP-PLYP-D3(BJ)": 9.68, "CCSD(T)": 9.67}, {"member": "NiI(NH2) (X = I)", "note": "In r²SCAN-D4, NiI(NH2)⁺ at the neutral's structure slid away from the electronic state that it started in.", "ωB97M-V": 8.98, "PBE0-D3(BJ)": 8.93, "r²SCAN-D4": 8.72, "B2GP-PLYP-D3(BJ)": 9.11, "CCSD(T)": 9.0}, {"member": "Ni(NH2)2 (X = NH2, amido)", "note": "In ωB97M-V, Ni(NH2)2⁺ at the neutral's structure is a mixture of spins (⟨S²⟩ is 1.53, against 0.75 for a pure doublet), and no energy is corrected for that.", "ωB97M-V": 8.38, "PBE0-D3(BJ)": 8.22, "r²SCAN-D4": 8.05, "B2GP-PLYP-D3(BJ)": 8.63, "CCSD(T)": 8.37}], "agreement": {"margin": 0.05, "all methods": {"on_each_member's_sign": {"agree": 4, "disagree": 0}, "on_each_pair's_order": {"agree": 6, "disagree": 0}}, "PBE0-D3(BJ) against ωB97M-V": {"on_each_member's_sign": {"agree": 4, "disagree": 0}, "on_each_pair's_order": {"agree": 6, "disagree": 0}, "mean_difference": -0.123, "mean_absolute_difference_as_percent_of_the_mean_size": 1.3, "mean_absolute_difference_in_changes_between_members_as_percent_of_their_mean_size": 7.8}, "r²SCAN-D4 against ωB97M-V": {"on_each_member's_sign": {"agree": 4, "disagree": 0}, "on_each_pair's_order": {"agree": 6, "disagree": 0}, "mean_difference": -0.285, "mean_absolute_difference_as_percent_of_the_mean_size": 3.1, "mean_absolute_difference_in_changes_between_members_as_percent_of_their_mean_size": 6.8}, "B2GP-PLYP-D3(BJ) against ωB97M-V": {"on_each_member's_sign": {"agree": 4, "disagree": 0}, "on_each_pair's_order": {"agree": 6, "disagree": 0}, "mean_difference": 0.107, "mean_absolute_difference_as_percent_of_the_mean_size": 1.2, "mean_absolute_difference_in_changes_between_members_as_percent_of_their_mean_size": 17.1}, "CCSD(T) against ωB97M-V": {"on_each_member's_sign": {"agree": 4, "disagree": 0}, "on_each_pair's_order": {"agree": 6, "disagree": 0}, "mean_difference": 0.0175, "mean_absolute_difference_as_percent_of_the_mean_size": 0.2, "mean_absolute_difference_in_changes_between_members_as_percent_of_their_mean_size": 2.7}}}, {"quantity": "the adiabatic ionisation energy, in eV", "methods_and_checks": ["Single points in PySCF, in a triple-zeta basis with diffuse functions (quadruple zeta for CCSD(T)), on ωB97X-D3(BJ) structures, with a shared spin–orbit shift and, unless the value is vertical, zero-point energy. A member may never have been made. Each ion has the lowest form that any start reached. Other isomers weren't searched for, and may lie lower. The check that follows covers only the members that are marked as within it. On 23 measured adiabatic ionisation energies of transition metals' compounds (small oxides, carbonyls, Cp compounds and three monofluorides), ωB97M-V is off by a mean of 0.22 eV (2.9%), which passes the limit of 5% that was set beforehand, as do its trends."], "members": [{"member": "NiCl(NH2) (X = Cl)", "note": "The methods disagree on the spin of NiCl(NH2)⁺: the quartet is lower in PBE0-D3(BJ), by up to 0.02 eV. The relaxed NiCl(NH2)⁺ is taken as the doublet in every method. In ωB97M-V, NiCl(NH2)⁺ is a mixture of spins (⟨S²⟩ is 1.67, against 0.75 for a pure doublet), and no energy is corrected for that.", "ωB97M-V": 9.5, "PBE0-D3(BJ)": 9.41, "r²SCAN-D4": 9.33, "B2GP-PLYP-D3(BJ)": 9.48, "CCSD(T)": 9.57}, {"member": "NiBr(NH2) (X = Br)", "note": "The methods disagree on the spin of NiBr(NH2)⁺: the quartet is lower in PBE0-D3(BJ), by up to 0.03 eV. The relaxed NiBr(NH2)⁺ is taken as the doublet in every method. In ωB97M-V, NiBr(NH2)⁺ is a mixture of spins (⟨S²⟩ is 1.67, against 0.75 for a pure doublet), and no energy is corrected for that. Its own record has more doubts.", "ωB97M-V": 9.39, "PBE0-D3(BJ)": 9.28, "r²SCAN-D4": 9.14, "B2GP-PLYP-D3(BJ)": 9.4, "CCSD(T)": 9.46}, {"member": "NiI(NH2) (X = I)", "note": "NiI(NH2)⁺ has 1 new I–N contact at a bonding distance (2.08 Å). So this value isn't comparable with an intact ion's. The methods disagree on the spin of NiI(NH2)⁺: the quartet is lower in r²SCAN-D4, by up to 0.55 eV. The relaxed NiI(NH2)⁺ is taken as the doublet in every method. In r²SCAN-D4 the adiabatic ionisation energy is above the vertical one, by up to 0.60 eV in electronic energy, which a method's own lowest structures and states couldn't give. These are single points on ωB97X-D3(BJ)'s, so at least one of the two values is poor there.", "ωB97M-V": 9.0, "PBE0-D3(BJ)": 9.16, "r²SCAN-D4": 9.62, "B2GP-PLYP-D3(BJ)": 8.6, "CCSD(T)": 9.0}, {"member": "Ni(NH2)2 (X = NH2, amido)", "note": "The methods disagree on the spin of Ni(NH2)2⁺: the quartet is lower in B2GP-PLYP-D3(BJ), by up to 0.61 eV. The relaxed Ni(NH2)2⁺ is taken as the doublet in every method. In ωB97M-V, Ni(NH2)2⁺ is a mixture of spins (⟨S²⟩ is 1.59, against 0.75 for a pure doublet), and no energy is corrected for that.", "ωB97M-V": 8.35, "PBE0-D3(BJ)": 8.2, "r²SCAN-D4": 8.07, "B2GP-PLYP-D3(BJ)": 8.53, "CCSD(T)": 8.37}], "agreement": {"margin": 0.05, "all methods": {"on_each_member's_sign": {"agree": 4, "disagree": 0}, "on_each_pair's_order": {"agree": 4, "disagree": 2}}, "PBE0-D3(BJ) against ωB97M-V": {"on_each_member's_sign": {"agree": 4, "disagree": 0}, "on_each_pair's_order": {"agree": 6, "disagree": 0}, "mean_difference": -0.0475, "mean_absolute_difference_as_percent_of_the_mean_size": 1.4, "mean_absolute_difference_in_changes_between_members_as_percent_of_their_mean_size": 24.7}, "r²SCAN-D4 against ωB97M-V": {"on_each_member's_sign": {"agree": 4, "disagree": 0}, "on_each_pair's_order": {"agree": 4, "disagree": 2}, "mean_difference": -0.02, "mean_absolute_difference_as_percent_of_the_mean_size": 3.6, "mean_absolute_difference_in_changes_between_members_as_percent_of_their_mean_size": 72.4}, "B2GP-PLYP-D3(BJ) against ωB97M-V": {"on_each_member's_sign": {"agree": 4, "disagree": 0}, "on_each_pair's_order": {"agree": 6, "disagree": 0}, "mean_difference": -0.0575, "mean_absolute_difference_as_percent_of_the_mean_size": 1.7, "mean_absolute_difference_in_changes_between_members_as_percent_of_their_mean_size": 46.1}, "CCSD(T) against ωB97M-V": {"on_each_member's_sign": {"agree": 4, "disagree": 0}, "on_each_pair's_order": {"agree": 6, "disagree": 0}, "mean_difference": 0.04, "mean_absolute_difference_as_percent_of_the_mean_size": 0.4, "mean_absolute_difference_in_changes_between_members_as_percent_of_their_mean_size": 6.8}}}, {"quantity": "the adiabatic electron affinity, in eV", "methods_and_checks": ["Single points in PySCF, in a triple-zeta basis with diffuse functions (quadruple zeta for CCSD(T)), on ωB97X-D3(BJ) structures, with a shared spin–orbit shift and, unless the value is vertical, zero-point energy. A member may never have been made. Each ion has the lowest form that any start reached. Other isomers weren't searched for, and may lie lower. The check that follows covers only the members that are marked as within it. On 36 measured adiabatic electron affinities of transition metals' compounds (mostly oxides and carbonyls, with only two halides), ωB97M-V is off by a mean of 0.20 eV (9.8%), which passes the limit of 12% that was set beforehand, as do its trends."], "members": [{"member": "NiCl(NH2) (X = Cl)", "ωB97M-V": 2.02, "PBE0-D3(BJ)": 1.89, "r²SCAN-D4": 1.84, "B2GP-PLYP-D3(BJ)": 2.57, "CCSD(T)": 2.2}, {"member": "NiBr(NH2) (X = Br)", "ωB97M-V": 2.1, "PBE0-D3(BJ)": 1.96, "r²SCAN-D4": 1.89, "B2GP-PLYP-D3(BJ)": 2.65, "CCSD(T)": 2.28}, {"member": "NiI(NH2) (X = I)", "ωB97M-V": 2.22, "PBE0-D3(BJ)": 2.07, "r²SCAN-D4": 1.99, "B2GP-PLYP-D3(BJ)": 2.77, "CCSD(T)": 2.39}, {"member": "Ni(NH2)2 (X = NH2, amido)", "note": "In the reference determinant of B2GP-PLYP-D3(BJ), Ni(NH2)2⁻ is a mixture of spins (⟨S²⟩ is 1.30, against 0.75 for a pure doublet), which makes B2GP-PLYP-D3(BJ) less sure. Ni(NH2)2⁻ keeps 2 imaginary modes, of up to 131i cm⁻¹, which pushing the atoms that way didn't remove.", "ωB97M-V": 1.23, "PBE0-D3(BJ)": 1.1, "r²SCAN-D4": 1.12, "B2GP-PLYP-D3(BJ)": 1.05, "CCSD(T)": 1.45}], "agreement": {"margin": 0.05, "all methods": {"on_each_member's_sign": {"agree": 4, "disagree": 0}, "on_each_pair's_order": {"agree": 5, "disagree": 0, "too_close_to_tell": 1}}, "PBE0-D3(BJ) against ωB97M-V": {"on_each_member's_sign": {"agree": 4, "disagree": 0}, "on_each_pair's_order": {"agree": 6, "disagree": 0}, "mean_difference": -0.138, "mean_absolute_difference_as_percent_of_the_mean_size": 7.3, "mean_absolute_difference_in_changes_between_members_as_percent_of_their_mean_size": 2.3}, "r²SCAN-D4 against ωB97M-V": {"on_each_member's_sign": {"agree": 4, "disagree": 0}, "on_each_pair's_order": {"agree": 5, "disagree": 0, "too_close_to_tell": 1}, "mean_difference": -0.183, "mean_absolute_difference_as_percent_of_the_mean_size": 9.6, "mean_absolute_difference_in_changes_between_members_as_percent_of_their_mean_size": 12.8}, "B2GP-PLYP-D3(BJ) against ωB97M-V": {"on_each_member's_sign": {"agree": 4, "disagree": 0}, "on_each_pair's_order": {"agree": 6, "disagree": 0}, "mean_difference": 0.367, "mean_absolute_difference_as_percent_of_the_mean_size": 24.2, "mean_absolute_difference_in_changes_between_members_as_percent_of_their_mean_size": 71.8}, "CCSD(T) against ωB97M-V": {"on_each_member's_sign": {"agree": 4, "disagree": 0}, "on_each_pair's_order": {"agree": 6, "disagree": 0}, "mean_difference": 0.187, "mean_absolute_difference_as_percent_of_the_mean_size": 9.9, "mean_absolute_difference_in_changes_between_members_as_percent_of_their_mean_size": 4.9}}}, {"quantity": "the peak of the total cross section for ionisation by electrons, in Å²", "methods_and_checks": ["The binary-encounter-Bethe (BEB) model, on PySCF's Hartree–Fock orbitals with its threshold moved to DFT's ionisation energy, or on G₀W₀'s levels from ωB97X-D3(BJ). Both have core potentials beyond Ne. On 1 measured peak cross section of a transition metal's compound, BEB on Hartree–Fock's levels is off by 0.30 Å² (2.0%), but that is too few to judge."], "members": [{"member": "NiCl(NH2) (X = Cl)", "BEB on Hartree–Fock's levels": 8.45, "BEB on G₀W₀'s levels": 9.41}, {"member": "NiBr(NH2) (X = Br)", "BEB on Hartree–Fock's levels": 9.3, "BEB on G₀W₀'s levels": 10.2}, {"member": "NiI(NH2) (X = I)", "BEB on Hartree–Fock's levels": 10.8, "BEB on G₀W₀'s levels": 11.6}, {"member": "Ni(NH2)2 (X = NH2, amido)", "BEB on Hartree–Fock's levels": 8.19, "BEB on G₀W₀'s levels": 9.78}], "agreement": {"BEB on G₀W₀'s levels against BEB on Hartree–Fock's levels": {"on_each_member's_sign": {"agree": 4, "disagree": 0}, "on_each_pair's_order": {"agree": 5, "disagree": 1}, "mean_difference": 1.06, "mean_absolute_difference_as_percent_of_the_mean_size": 11.6, "mean_absolute_difference_in_changes_between_members_as_percent_of_their_mean_size": 28.0}}}, {"quantity": "the mean static electronic polarisability, in Å³", "methods_and_checks": ["ωB97M-V without its VV10 term, in PySCF, with all electrons in x2c-TZVPPall and diffuse functions. The polarisability is the electronic part alone, from the dipole in small static fields. The check that follows covers only the members that are marked as within it. On 16 measured polarisabilities (of hydrides, halides, three metallocenes and OsO4), ωB97M-V is off by a mean of 0.31 Å³ (3.6%), which passes the limit of 6% that was set beforehand, as do its trends."], "members": [{"member": "NiCl(NH2) (X = Cl)", "ωB97M-V": 8.26}, {"member": "NiBr(NH2) (X = Br)", "ωB97M-V": 9.62}, {"member": "NiI(NH2) (X = I)", "ωB97M-V": 12.0}, {"member": "Ni(NH2)2 (X = NH2, amido)", "ωB97M-V": 7.8}]}]}